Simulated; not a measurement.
{"formula": "CaZn2N2", "space_group": "P-3m1", "property": "relaxed structure and ground state", "method": {"name": "PBE", "program": "dft", "in_general": "The crystal is relaxed with density functional theory in a plane-wave PAW code, using PBE, a GGA functional, with spin. DFT starts from a learned potential's guess (PET-MAD or PET-OMat) where that lies near the starting structure, and from the starting structure too where the guess goes far. A few collinear magnetic orders are tried wherever a moment survives, and the relaxation keeps the starting symmetry unless such an order lowers it. All this is at 0 K, for perfectly ordered crystals, without zero-point energy, spin–orbit coupling, a Hubbard U or long-range dispersion forces."}, "values": {"volume_Å3_per_atom": 12.61, "density_g_per_cm3": 5.24, "formation_energy_eV_per_atom": -0.362, "band_gap_eV": 0.64, "least_direct_gap_eV": 0.64, "magnetic_order": "none"}, "structure": {"cell": {"a": 3.472, "c": 6.043}, "sites": [["Ca", "1a", 0, 0, 0], ["Zn", "2d", "1/3", "2/3", 0.3607], ["N", "2d", "1/3", "2/3", 0.7406]], "relaxed_in": "PBE", "starting_structure": "a calculated one from the Materials Project", "before_relaxation": {"space_group": "P-3m1", "cell": {"a": 3.446, "c": 5.99}, "sites": [["Ca", "1a", 0, 0, 0], ["Zn", "2d", "1/3", "2/3", 0.362], ["N", "2d", "1/3", "2/3", 0.7384]]}}, "notes_on_the_results": {"notes": ["Relaxed CaZn₂N₂: space group P-3m1, 5 atoms in the primitive cell, 12.61 Å³ per atom, 5.24 g/cm³", "Neighbours: Ca has 6 N at 2.54 Å and 6 Zn at 2.96 Å [CaN₆ octahedron, angles 86 to 94°]. Zn has 4 N (3 at 2.10 and 1 at 2.30 Å), 3 Zn at 2.62 Å and 3 Ca at 2.96 Å [ZnN₄ tetrahedron]. N has 4 Zn (3 at 2.10 and 1 at 2.30 Å) and 3 Ca at 2.54 Å. The shortest Ca–Ca distance is 3.47 Å.", "Formation energy: −0.362 eV per atom, from fcc Ca (space group Fm-3m), hcp Zn (space group P6_3/mmc) and N₂ molecules.", "Magnetism: no moments survive from a start with parallel spins.", "Band gap (PBE): 0.64 eV, direct, at Γ."]}, "run_times": {"this_calculation": ["PBE single point, 2 runs (5 atoms): 3 s (196 k-points, spin-polarised) and 3 s (648 k-points) on 4 vCPUs (AMD EPYC).", "PBE relaxation (5 atoms, 375 k-points, 6 steps): 4 s on 4 vCPUs (AMD EPYC).", "PBE single point with band energies, 2 runs (5 atoms, 375 k-points): 3 s (bands at 4 k-points) and 4 s (bands at 237 k-points) on 4 vCPUs (AMD EPYC).", "Together these used 68 vCPU-seconds."]}}